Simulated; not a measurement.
{"formula": "Ba3MgTa2O9", "space_group": "P-3m1", "property": "relaxed structure and ground state", "method": {"name": "vdW-DF-cx", "program": "VASP 6.6.1", "in_general": "The crystal is relaxed with density functional theory in VASP, a plane-wave PAW code, using vdW-DF-cx, a nonlocal van der Waals functional, with spin. DFT starts from a learned potential's guess (PET-MAD or PET-OMat) where that lies near the starting structure, and from the starting structure too where the guess goes far. A few collinear magnetic orders are tried wherever a moment survives, and the relaxation keeps the starting symmetry unless such an order lowers it. All this is at 0 K, for perfectly ordered crystals, without zero-point energy, spin–orbit coupling or a Hubbard U. VASP gives the energies, forces and stresses, and our own optimiser moves the atoms and the cell, with the stress corrected for the finite cutoff."}, "structure": {"cell": {"a": 5.764, "c": 7.083}, "sites": [["Ba", "1a", 0, 0, 0], ["Ba", "2d", "1/3", "2/3", 0.3364], ["Mg", "1b", 0, 0, 0.5], ["Ta", "2d", "1/3", "2/3", 0.8232], ["O", "3e", 0.5, 0, 0], ["O", "6i", 0.1711, 0.8289, 0.6746]], "relaxed_in": "vdW-DF-cx", "starting_structure": "a measured one from the Crystallography Open Database", "before_relaxation": {"space_group": "P-3m1", "cell": {"a": 5.774, "c": 7.094}, "sites": [["Ba", "1a", 0, 0, 0], ["Ba", "2d", "1/3", "2/3", 0.335], ["Mg", "1b", 0, 0, 0.5], ["Ta", "2d", "1/3", "2/3", 0.8224], ["O", "3e", 0.5, 0, 0], ["O", "6i", 0.1708, 0.8292, 0.6748]]}}, "values": {"volume_Å3_per_atom": 13.59, "density_g_per_cm3": 7.68, "formation_energy_eV_per_atom": -3.197, "band_gap_eV": 3.37, "least_direct_gap_eV": 3.53, "magnetic_order": "none"}, "measured": ["Measured at an unlisted temperature: a = 5.774 Å and c = 7.094 Å (Lufaso, Chemistry of Materials, 2004; COD 4000400). The relaxed volume is 0.5% smaller. In the measured cell, the relaxed fractional coordinates put every atom within 0.01 Å of its measured place."], "notes_on_the_results": {"notes": ["Relaxed Ba₃MgTa₂O₉: space group P-3m1, 15 atoms in the primitive cell, 13.59 Å³ per atom, 7.68 g/cm³", "Neighbours: Ba1 has 12 O (6 at 2.87 and 6 at 2.88 Å) [BaO₁₂ cuboctahedron]. Ba2 has 12 O (6 at 2.88, 3 at 2.89 and 3 at 2.91 Å) [BaO₁₂ cuboctahedron]. Mg has 6 O at 2.11 Å [MgO₆ octahedron]. Ta has 6 O (3 at 1.93 and 3 at 2.08 Å) [TaO₆ octahedron]. O1 has 2 Ta at 2.08 Å (180° apart) and 4 Ba (2 at 2.88 and 2 at 2.91 Å). O2 has 1 Ta at 1.93 Å, 1 Mg at 2.11 Å and 4 Ba (1 at 2.87, 2 at 2.88 and 1 at 2.89 Å). The shortest Ba–Ta distance is 3.45 Å and Ba–Mg 3.52 Å.", "Formation energy: −3.197 eV per atom, from bcc Ba (space group Im-3m), hcp Mg (space group P6_3/mmc), bcc Ta (space group Im-3m) and O₂ molecules.", "Magnetism: no moments survive from a start with parallel spins.", "Band gap (vdW-DF-cx): 3.37 eV, indirect, from A to Γ. The least direct gap is 3.53 eV, at Γ."]}, "run_times": {"this_calculation": ["VASP, vdW-DF-cx single point, 2 runs (15 atoms): 55 s (36 k-points, spin-polarised, light settings) and 76 s (5×5×5 k-mesh) on 32 vCPUs (Intel Xeon).", "The learned potential PET-OMat, finite-difference Hessian to precondition DFT's relaxation (15 atoms): 10 s on 4 vCPUs (AMD EPYC).", "VASP, vdW-DF-cx relaxation (15 atoms, 36 k-points, 3 steps): 79 s on 32 vCPUs (AMD EPYC).", "VASP, vdW-DF-cx single point with band energies (15 atoms, 4×4×4 k-mesh, bands at 46 k-points): 2.0 min on 32 vCPUs (Intel Xeon).", "Together these used 2.9 vCPU-hours."]}}